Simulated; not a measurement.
{"series": "Core levels of the products of the adsorption of fluorinating gases on Si(100)-(2×1), with one Cl on each dimer atom", "what_changes": "the gas", "about": "These values are gathered from the members' own records, and the series may have further members that aren't given here. A pair of members is compared in the methods that have both. The methods disagree on it if two put it in opposite orders, each by more than any stated margin, and it's otherwise too close to tell if one is within that margin. Signs are counted likewise. A percentage is null where the mean size is within the margin. Agreement between methods doesn't show that they're right.", "quantities": [{"quantity": "F 1s binding energy from the clean face's vacuum level, in eV", "methods_and_checks": ["Plane-wave PAW DFT in VASP 6.6.1, as the difference of total energies with and without a core hole, corrected on a surface for the hole's periodic images. Each functional takes the same structure, which r²SCAN+rVV10 in our DFT code relaxed, mostly from a learned potential's proposal. Each element's binding energies are tied to one measured line, so the functionals' agreement on their size shows little, and it's their changes between members that test them. The runs have a frozen core, and on our test molecules r²SCAN's 2p shifts of Al, Si, P and S were on average 6 to 7% larger than all-electron PySCF's, by up to 0.6 eV, and some metals' were off by as large a share or more. A small shift whose initial- and final-state parts nearly cancel can be off by a larger one. A member with unlike atoms of an element gives the sort that its note names. Unless the quantity names an element, that atom can be of another element from one member to the next, as the one that binds comes first. Outside metals each face has its own zero, its vacuum level, so a change of binding energy between faces includes that of their potentials, and spectra wouldn't show it as it stands. Members can differ in their site and coverage, and their own records have the known errors."], "members": [{"member": "F2", "note": "1s of F, bonded to Si of the surface; the mean of 1 at 691.08 and 1 at 691.81 in r²SCAN", "r²SCAN": 691.44, "HSE06": 691.37, "PBEsol": 691.32}, {"member": "NF3", "note": "1s of F, bonded to Si of the surface; the mean of 2 at 691.83 and 1 at 691.37 in r²SCAN", "r²SCAN": 691.67, "HSE06": 691.61, "PBEsol": 691.53}, {"member": "SF4", "note": "1s of F, bonded to Si of the surface; the mean of 1 at 691.11 and 1 at 691.57 in r²SCAN; its sort is unchecked against measurements", "r²SCAN": 691.34, "HSE06": 691.29, "PBEsol": 691.21}, {"member": "ClF3", "note": "1s of F, bonded to Si of the surface", "r²SCAN": 691.78, "HSE06": 691.72, "PBEsol": 691.65}, {"member": "XeF2", "note": "1s of F, bonded to Si of the surface; the mean of 1 at 691.08 and 1 at 691.60 in r²SCAN; its sort is unchecked against measurements", "r²SCAN": 691.34, "HSE06": 691.28, "PBEsol": 691.22}], "agreement": {"margin": 0.1, "all methods": {"on_each_member's_sign": {"agree": 5, "disagree": 0}, "on_each_pair's_order": {"agree": 7, "disagree": 0, "too_close_to_tell": 3}}, "HSE06 against r²SCAN": {"on_each_member's_sign": {"agree": 5, "disagree": 0}, "on_each_pair's_order": {"agree": 7, "disagree": 0, "too_close_to_tell": 3}, "mean_difference": -0.06, "mean_absolute_difference_as_percent_of_the_mean_size": 0.0, "mean_absolute_difference_in_changes_between_members_as_percent_of_their_mean_size": 3.3}, "PBEsol against r²SCAN": {"on_each_member's_sign": {"agree": 5, "disagree": 0}, "on_each_pair's_order": {"agree": 7, "disagree": 0, "too_close_to_tell": 3}, "mean_difference": -0.128, "mean_absolute_difference_as_percent_of_the_mean_size": 0.0, "mean_absolute_difference_in_changes_between_members_as_percent_of_their_mean_size": 4.1}}}, {"quantity": "shift of the named atom's line from the free molecule's, in eV", "methods_and_checks": ["Plane-wave PAW DFT in VASP 6.6.1, as the difference of total energies with and without a core hole, corrected on a surface for the hole's periodic images. Each functional takes the same structure, which r²SCAN+rVV10 in our DFT code relaxed, mostly from a learned potential's proposal. Each element's binding energies are tied to one measured line, so the functionals' agreement on their size shows little, and it's their changes between members that test them. The runs have a frozen core, and on our test molecules r²SCAN's 2p shifts of Al, Si, P and S were on average 6 to 7% larger than all-electron PySCF's, by up to 0.6 eV, and some metals' were off by as large a share or more. A small shift whose initial- and final-state parts nearly cancel can be off by a larger one. A member with unlike atoms of an element gives the sort that its note names. Unless the quantity names an element, that atom can be of another element from one member to the next, as the one that binds comes first. Outside metals each face has its own zero, its vacuum level, so a change of binding energy between faces includes that of their potentials, and spectra wouldn't show it as it stands. Members can differ in their site and coverage, and their own records have the known errors."], "members": [{"member": "F2", "note": "1s of F, bonded to Si of the surface; the mean of 1 at -5.67 and 1 at -4.94 in r²SCAN; counted from free F2's F bonded to F", "r²SCAN": -5.3, "HSE06": -5.36, "PBEsol": -5.52}, {"member": "NF3", "note": "1s of F, bonded to Si of the surface; the mean of 2 at -2.97 and 1 at -3.43 in r²SCAN; counted from free NF3's F bonded to N", "r²SCAN": -3.12, "HSE06": -3.24, "PBEsol": -3.24}, {"member": "SF4", "note": "1s of F, bonded to Si of the surface; the mean of 1 at -2.83 and 1 at -2.37 in r²SCAN; counted from free SF4's F bonded to S (the mean of 4 such atoms, at 693.94 eV in r²SCAN, which lie from 692.80 to 695.08); its sort is unchecked against measurements", "r²SCAN": -2.6, "HSE06": -2.63, "PBEsol": -2.68}, {"member": "ClF3", "note": "2p3/2 of Cl, bonded to Si of the surface; counted from free ClF3's Cl bonded to 3 F", "r²SCAN": -8.56, "HSE06": -8.88, "PBEsol": -8.41}, {"member": "XeF2", "note": "1s of F, bonded to Si of the surface; the mean of 1 at -0.26 and 1 at 0.26 in r²SCAN; counted from free XeF2's F bonded to Xe; its sort is unchecked against measurements", "r²SCAN": 0.0, "HSE06": 0.06, "PBEsol": -0.25}], "agreement": {"margin": 0.1, "all methods": {"on_each_member's_sign": {"agree": 4, "disagree": 0, "too_close_to_tell": 1}, "on_each_pair's_order": {"agree": 10, "disagree": 0}}, "HSE06 against r²SCAN": {"on_each_member's_sign": {"agree": 4, "disagree": 0, "too_close_to_tell": 1}, "on_each_pair's_order": {"agree": 10, "disagree": 0}, "mean_difference": -0.094, "mean_absolute_difference_as_percent_of_the_mean_size": 3.0, "mean_absolute_difference_in_changes_between_members_as_percent_of_their_mean_size": 4.3}, "PBEsol against r²SCAN": {"on_each_member's_sign": {"agree": 4, "disagree": 0, "too_close_to_tell": 1}, "on_each_pair's_order": {"agree": 10, "disagree": 0}, "mean_difference": -0.104, "mean_absolute_difference_as_percent_of_the_mean_size": 4.2, "mean_absolute_difference_in_changes_between_members_as_percent_of_their_mean_size": 4.7}}}, {"quantity": "shift from the substrate's own line, of a surface atom that the species has changed, in eV", "methods_and_checks": ["Plane-wave PAW DFT in VASP 6.6.1, as the difference of total energies with and without a core hole, corrected on a surface for the hole's periodic images. Each functional takes the same structure, which r²SCAN+rVV10 in our DFT code relaxed, mostly from a learned potential's proposal. Each element's binding energies are tied to one measured line, so the functionals' agreement on their size shows little, and it's their changes between members that test them. The runs have a frozen core, and on our test molecules r²SCAN's 2p shifts of Al, Si, P and S were on average 6 to 7% larger than all-electron PySCF's, by up to 0.6 eV, and some metals' were off by as large a share or more. A small shift whose initial- and final-state parts nearly cancel can be off by a larger one. A member with unlike atoms of an element gives the sort that its note names. Unless the quantity names an element, that atom can be of another element from one member to the next, as the one that binds comes first. Outside metals each face has its own zero, its vacuum level, so a change of binding energy between faces includes that of their potentials, and spectra wouldn't show it as it stands. Members can differ in their site and coverage, and their own records have the known errors."], "members": [{"member": "F2", "note": "2p3/2 of surface Si bonded to Cl and 2 Si, and to F of the species", "r²SCAN": 1.97, "HSE06": 1.96, "PBEsol": 1.75}, {"member": "NF3", "note": "2p3/2 of surface Si bonded to Cl and Si, and to 2 F of the species", "r²SCAN": 3.26, "HSE06": 3.22, "PBEsol": 2.94}, {"member": "SF4", "note": "2p3/2 of surface Si bonded to Cl and 2 Si, and to F of the species; its sort is unchecked against measurements", "r²SCAN": 2.02, "HSE06": 2.02, "PBEsol": 1.79}, {"member": "ClF3", "note": "2p3/2 of surface Si bonded to Cl and Si, and to 2 F of the species", "r²SCAN": 3.26, "HSE06": 3.23, "PBEsol": 2.94}, {"member": "XeF2", "note": "2p3/2 of surface Si bonded to Cl and 2 Si, and to F of the species; its sort is unchecked against measurements", "r²SCAN": 2.03, "HSE06": 2.02, "PBEsol": 1.8}], "agreement": {"margin": 0.1, "all methods": {"on_each_member's_sign": {"agree": 5, "disagree": 0}, "on_each_pair's_order": {"agree": 6, "disagree": 0, "too_close_to_tell": 4}}, "HSE06 against r²SCAN": {"on_each_member's_sign": {"agree": 5, "disagree": 0}, "on_each_pair's_order": {"agree": 6, "disagree": 0, "too_close_to_tell": 4}, "mean_difference": -0.018, "mean_absolute_difference_as_percent_of_the_mean_size": 0.7, "mean_absolute_difference_in_changes_between_members_as_percent_of_their_mean_size": 2.6}, "PBEsol against r²SCAN": {"on_each_member's_sign": {"agree": 5, "disagree": 0}, "on_each_pair's_order": {"agree": 6, "disagree": 0, "too_close_to_tell": 4}, "mean_difference": -0.264, "mean_absolute_difference_as_percent_of_the_mean_size": 10.5, "mean_absolute_difference_in_changes_between_members_as_percent_of_their_mean_size": 7.6}}}]}